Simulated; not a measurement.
{"formula": "BaMg2CrN4", "space_group": "Pmn2_1", "property": "elastic stiffness", "method": {"name": "r²SCAN, from the stresses under strains of about 1% with the atoms relaxed, at 0 K", "program": "dft", "known_error": "In our tests of r²SCAN on semiconductors and insulators without moments, the bulk modulus was typically 6% from the measured one (167 crystals), and the shear modulus 4%, mostly too high (57)."}, "notes": ["The constants are the independent ones, in Voigt's notation, with x along a and y in the plane of a and b.", "The first three moduli are a polycrystal's, as Hill's means of Reuss's and Voigt's bounds, and they give the sound speeds and the Debye temperature. The hydrostatic bulk modulus is a single crystal's, in the limit of zero pressure. The minimum conductivity is Cahill's estimate of what vibrations alone would carry in the same solid fully disordered, at high temperature, and isn't the crystal's.", "An elastically stable crystal can still have unstable vibrations.", "The remaining notes are on the crystal's structure and ground state.", "The gap in r²SCAN is typically 20 to 30% too narrow, by our tests."], "structure": {"cell": {"a": 7.385, "b": 5.556, "c": 5.558}, "sites": [["Ba", "2a", 0, 0.1604, 0], ["Mg", "4b", 0.241, 0.3357, 0.4945], ["Cr", "2a", 0, 0.7916, 0.4911], ["N", "2a", 0, 0.1101, 0.5072], ["N", "2a", 0, 0.7151, 0.1853], ["N", "4b", 0.1855, 0.6714, 0.6355]], "relaxed_in": "r²SCAN", "starting_structure": "a calculated one from the Alexandria database"}, "values": {"bulk_modulus_GPa": 104, "shear_modulus_GPa": 43.7, "young_modulus_GPa": 115, "poisson_ratio": 0.32, "elastically_stable": true, "elastic_constants_GPa": {"C11": 172, "C12": 94.8, "C13": 82.3, "C22": 134, "C23": 42.1, "C33": 221, "C44": 23.6, "C55": 56.7, "C66": 58.1}, "density_g_per_cm3": 4.28, "hydrostatic_bulk_modulus_GPa": 101, "bulk_modulus_bounds_GPa": [101, 107], "shear_modulus_bounds_GPa": [39.1, 48.2], "universal_anisotropy_index": 1.2, "bulk_over_shear_modulus": 2.39, "young_moduli_along_x_y_z_GPa": [91.9, 81.8, 181], "linear_compressibilities_along_x_y_z_per_TPa": [1.29, 5.61, 2.98], "longitudinal_sound_speed_km_per_s": 6.16, "transverse_sound_speed_km_per_s": 3.19, "mean_sound_speed_km_per_s": 3.57, "debye_temperature_K": 439, "minimum_lattice_thermal_conductivity_W_per_m_K": 1.2}, "ground_state": {"method": "r²SCAN", "program": "dft", "energy_above_hull_meV_per_atom": 74, "magnetic_order": "none"}, "run_times": {"this_property": ["r²SCAN relaxation in a fixed cell for the elastic constants, 7 runs (16 atoms, 96 k-points): from 13 s (3 steps) to 26 s (5 steps) on 16 vCPUs, summing to 2.4 min."]}}